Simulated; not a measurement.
{"material": "amorphous Fe₆₇B₂₈C₅", "nominal_atomic_percent": {"B": 28.0, "C": 5.0, "Fe": 67.0}, "how_its_cells_were_made": "The learned potential PET-OMat-S 1.0 cooled 4 melts of about 100 atoms (starting temperature 2400 to 2500 K) at 66 to 69 K/ps, with its pressure corrected to DFT's, to 45% of their starting temperature, and then to 300 K in a few ps. VASP, in r²SCAN at one k-point, with collinear spin from a ferromagnetic start, then relaxed each glass's atoms and volume at 0 K. So fast a quench leaves more disorder than a real glass has, and the composition may really crystallise or unmix.", "cell": "Number 3 of 4. One cell's values scatter about the glass's.", "atoms_in_the_cell": {"B": 28, "C": 5, "Fe": 67}, "structure": {"method": "A learned potential's quench, relaxed in r²SCAN by VASP.", "cubic_cell_side_angstrom": 9.858, "positions_angstrom": {"B": [[8.83, 8.6, 4.4], [4.13, 1.49, 9.58], [5.5, 7.18, 0.38], [6.13, 6.29, 1.88], [6.33, 4.31, 1.61], [8.18, 3.85, 6.99], [0.42, 1.22, 9.65], [1.49, 6.52, 1.63], [4.3, 4.62, 4.5], [6.71, 2.69, 4.62], [3.42, 9.21, 1.55], [9.28, 1.17, 6.79], [8.74, 5.69, 4.09], [0.58, 7.77, 4.97], [3.91, 6.91, 9.33], [0.62, 0.84, 5.61], [3.97, 7.92, 5.2], [8.55, 4.68, 8.69], [2.9, 6.32, 8.02], [4.1, 1.25, 3.84], [5.55, 8.55, 4.32], [7.25, 5.68, 5.15], [0.46, 4.15, 9.09], [2.11, 3.3, 2.65], [5.33, 2.49, 7.07], [2.74, 2.66, 6.65], [7.41, 1.84, 9.18], [0.55, 0.7, 1.69]], "C": [[0.27, 7.47, 0.93], [6.68, 0.92, 2.01], [9.03, 3.42, 2.16], [4.93, 9.39, 7.75], [7.91, 8.1, 7.14]], "Fe": [[3.64, 9.16, 3.58], [7.88, 7.56, 1.14], [3.78, 7.99, 7.32], [0.74, 9.62, 3.86], [4.7, 5.02, 0.55], [6.35, 8.09, 8.33], [0.29, 2.29, 3.42], [8.55, 1.45, 1.02], [6.61, 3.64, 8.38], [1.87, 7.73, 9.38], [4.48, 3.13, 2.85], [5.66, 8.54, 2.16], [6.15, 4.72, 3.7], [9.64, 9.19, 0.29], [8.23, 9.61, 2.69], [8.08, 3.65, 0.48], [4.66, 0.91, 1.72], [8.24, 0.11, 8.23], [2.3, 5.2, 9.78], [4.38, 9.04, 9.6], [5.84, 7.11, 5.94], [7.0, 5.75, 9.75], [4.73, 6.65, 3.68], [2.22, 7.23, 3.79], [9.51, 9.01, 6.33], [7.2, 7.27, 3.65], [7.15, 9.11, 5.58], [5.75, 1.08, 8.37], [8.5, 1.09, 4.76], [8.71, 6.92, 5.72], [8.06, 5.2, 2.28], [6.07, 0.81, 3.85], [4.92, 5.68, 7.96], [3.4, 0.92, 7.61], [0.51, 2.88, 6.13], [3.35, 6.01, 5.77], [8.41, 3.87, 4.94], [2.38, 1.27, 2.6], [3.05, 5.16, 2.79], [4.16, 3.32, 8.45], [9.18, 2.53, 8.4], [3.6, 7.18, 1.49], [0.59, 4.76, 2.75], [2.27, 4.55, 7.24], [0.76, 2.94, 0.97], [6.83, 9.71, 0.35], [9.09, 7.34, 8.57], [3.23, 3.02, 0.85], [7.42, 5.84, 7.34], [4.64, 2.61, 5.25], [7.29, 2.02, 6.55], [2.49, 1.33, 5.12], [2.17, 8.95, 5.77], [4.76, 9.81, 5.82], [1.02, 0.13, 7.97], [2.42, 3.73, 4.73], [5.98, 4.31, 6.11], [7.35, 2.66, 2.73], [9.69, 5.66, 0.46], [1.25, 7.09, 7.0], [9.85, 5.05, 7.24], [1.81, 2.61, 8.59], [9.67, 7.2, 3.02], [5.85, 2.53, 0.62], [1.54, 8.67, 1.9], [2.32, 0.58, 0.27], [0.84, 5.53, 5.04]]}}, "density": {"method": "The volume that VASP's r²SCAN gave after the learned potential's quench.", "known_error": "Against 31 measured amorphous metals it was 3% high on average, and its root-mean-square error in a change was 9%.", "g_per_cm3": 7.11}}